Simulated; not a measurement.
{"fragment": "CH3CO", "formula": "C2H3O", "face": "Ru(10-15)", "about": "Part of a network of reactions for the thermal atomic layer deposition of Ru on itself. The slab was cut from the crystal at rev-vdW-DF2's lattice (a = 2.711, c = 4.276 Å), and is 7.2 Å thick, with its lowest 50% of atoms held. It has narrow (0001) terraces, between steps of both close-packed sorts. In rev-vdW-DF2's tests of this slab with Cl, CO and an adatom, a finer k-mesh than the energies' moved an energy of adsorption by up to 0.01 eV (0.6%), a wider cell (where the site was the same) by 0.01 eV (0.6%), and more held layers by 0.13 eV (7.0%), where the percentages are of those energies' mean size.", "method": "Plane-wave PAW DFT. rev-vdW-DF2 made the structures and vibrations, from starts that learned potentials proposed, and r²SCAN+rVV10, optB88-vdW and RPBE are single points on those structures. optB88-vdW is close kin to rev-vdW-DF2, so their agreement shows little, and RPBE has no dispersion, so it binds large fragments too weakly. A star marks what is adsorbed. Each fragment is alone in its cell on a clean face, where a film that grows is crowded and rough. Energies are electronic, with no zero-point energy unless they say so. The slab is Ru80, with its lowest 40 atoms held, in a cell of 1.35 nm² by 25 Å, with a dipole correction. Its k-mesh is 2×2 shifted for structures and 3×3 for energies, which are extrapolated from a Gaussian smearing of 0.2 eV. Each energy had a search for lower electronic states. rev-vdW-DF2's also tested for a magnet, and the other methods have spin only where it found one. Free molecules and solids were relaxed in rev-vdW-DF2 too, in cells and meshes of their own, and each method has one cutoff for them and the slab. Atoms count as bonded within 1.22 times the sum of their covalent radii plus 0.1 Å, and hollows of different stacking aren't told apart. Wavenumbers are with the slab held still, so by the reduced mass the stretch of a bond to one of its atoms is too low, by up to about half where that atom is much the lighter.", "search": "The learned potential PET-MAD relaxed 112 starts, which were made by docking it at random sites. It then tried 64 changes to the lowest. Another learned potential relaxed 144 more starts. DFT relaxed 5 of the proposed structures.", "known_errors": ["Against 9 binding energies of H, O and small molecules on Ru, Rh and Ir, derived from measurements, the mean absolute error was 0.33 eV (29% of the mean size) in rev-vdW-DF2, 0.49 (43%) in r²SCAN+rVV10, 0.33 (29%) in optB88-vdW and 0.29 (25%) in RPBE. In rev-vdW-DF2, all of them were too strong. RPBE's error is mostly that of NH₃ and two alkanes, which it binds too weakly or not at all. In rev-vdW-DF2, 7 differences between them of over 0.2 eV (0.61 on average) were 25% off, and 100% had the right sign. So rev-vdW-DF2 missed our pass mark (0.2 eV and 25%, with differences under 50% off and 85% right in sign). Trends between faces are barely tested. No measured case had a halogen, a precursor or a large ligand, or was on Mo or a compound.", "A random 75 early fragments were searched again, about three times as hard and from another seed. In rev-vdW-DF2 that found a state over 0.1 eV lower (3% of a mean formation energy) in 6 of them, by at most 0.8 eV. The larger ones among them had had about 50 to 65 starts on PET-MAD, where later ones have 112."], "formation_energy_eV": {"reaction": "2 CH4(g) + H2O(g) → CH3CO* + 3.5 H2(g)", "rev-vdW-DF2": 1.11, "r²SCAN+rVV10": 1.24, "optB88-vdW": 1.09, "RPBE": 2.12, "range": "1.03 eV, 74% of their mean size (0.15 eV without RPBE)", "signs": "agree"}, "in_rev-vdW-DF2": {"bonded": "C to 2 Ru; O to 2 Ru", "bonds_to_the_slab_Å": {"C5–Ru(s)": [2.07, 2.14], "O6–Ru(s)": [2.06, 2.33]}, "own_bonds_Å": {"C1–H2": 1.1, "C1–H3": 1.1, "C1–H4": 1.1, "C1–C5": 1.5, "C5–O6": 1.34}, "bader_charge_e": -0.59, "bader_charges_e": {"C1": 0.03, "H2": 0.01, "H3": 0.03, "H4": 0.03, "C5": 0.32, "O6": -1.0}, "work_function_eV": {"clean": 4.87, "with_it": 4.78}, "d_band_centre_of_the_bonded_atoms_when_clean_eV": -1.39, "largest_move_of_a_slab_atom_Å": 0.09, "wavenumbers_cm-1": "113 143 166 183 248 362 363 560 899 949 1064 1152 1325 1398 1407 2912 2974 3020", "poses_and_their_eV_above_it_on_the_structures_mesh": [["C to 2 Ru; O to 2 Ru", 0.0], ["C to 1 Ru; O to 1 Ru", 0.03], ["C to 1 Ru; O to 1 Ru", 0.12]], "structure_Å": "C1 0.00 0.00 2.20; H2 0.80 -0.64 1.80; H3 -0.58 -0.55 2.96; H4 0.46 0.88 2.68; C5 -0.91 0.48 1.10; O6 -2.06 1.03 1.52; Ru(s) -0.35 0.99 -0.83; Ru(s) -2.30 -0.63 -0.09; Ru(s) -2.69 2.11 -0.12"}, "run_times": ["a search for a fragment's poses with the learned potential PET-MAD (86 atoms): 494 s on 16 vCPUs (AMD EPYC).", "relaxations with a learned potential, and not DFT (86 atoms): 23 s on one shared H100.", "rev-vdW-DF2 relaxation of a slab, 6 runs (80 to 86 atoms): 45 to 690 s each on 16 vCPUs (AMD EPYC, Intel Xeon).", "rev-vdW-DF2 single point on a slab, with a search for lower electronic states, 3 runs (80 to 86 atoms): 31 to 616 s each on 16 vCPUs (AMD EPYC, Intel Xeon).", "r²SCAN+rVV10 single point on a slab, with a search for lower electronic states, 2 runs (80 to 86 atoms): 170 to 471 s each on 16 vCPUs (AMD EPYC, Intel Xeon).", "optB88-vdW single point on a slab, with a search for lower electronic states, 2 runs (80 to 86 atoms): 45 to 239 s each on 16 vCPUs (AMD EPYC, Intel Xeon).", "RPBE single point on a slab, with a search for lower electronic states, 2 runs (80 to 86 atoms): 39 to 126 s each on 16 vCPUs (AMD EPYC, Intel Xeon).", "rev-vdW-DF2 force constants of an adsorbate by finite differences in the DFT code (86 atoms): 1,091 s on 16 vCPUs (AMD EPYC)."]}